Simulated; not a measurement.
{"formula": "BaSrMgAsP", "space_group": "Cmc2_1", "property": "refractive index and optical absorption", "method": {"name": "r²SCAN+rVV10 by independent particles, moved to HSE06's gap, without excitons, local fields, phonons or spin–orbit coupling", "program": "dft", "known_error": "In our tests on 54 crystals with direct gaps over 1.2 eV, it missed the refractive index measured below the gap by 3% on average, while Abbe numbers were about a quarter too high, and absorption near the edge was often only half the measured."}, "notes": ["The onsets share the error of HSE06's gap. In our tests on 150 semiconductors to which it gave 1 to 4 eV, HSE06 missed the measured gap by 0.3 eV on average, and was up to about 1 eV too narrow in ionic ones.", "Coordinates of k are in the reciprocal axes of the conventional cell.", "The remaining notes are on the crystal's structure and ground state.", "The gap in r²SCAN+rVV10 is typically 20 to 30% too narrow, by our tests."], "caution": "Some of these results are doubtful; see the notes after them.", "structure": {"cell": {"a": 4.463, "b": 17.176, "c": 7.645}, "sites": [["Ba", "4a", 0, 0.2064, 0], ["Sr", "4a", 0, 0.0351, 0.3307], ["Mg", "4a", 0, 0.4073, 0.1768], ["As", "4a", 0, 0.442, 0.5344], ["P", "4a", 0, 0.1624, 0.5974]], "relaxed_in": "r²SCAN+rVV10", "starting_structure": "a calculated one from the Open Quantum Materials Database"}, "values": {"refractive_index_at_long_wavelengths": 2.74, "electronic_permittivity": 7.53, "refractive_index_at_589_nm": 3.24, "refractive_index_at_589_nm_by_polarisation": {"along a": 3.15, "along b": 3.26, "along c": 3.3}, "birefringence_at_long_wavelengths": 0.047, "birefringence_at_589_nm": 0.153, "abbe_number": null, "onset_of_direct_absorption_at_1_per_μm_eV": 1.8, "onset_above_band_gap_eV": 0.24, "onset_of_direct_absorption_at_10_per_μm_eV": 2.53, "direct_absorption_at_589_nm_per_μm": 2.3, "efficiency_of_an_ideal_solar_cell_0.5_μm_thick_by_direct_absorption_percent": 21.7}, "ground_state": {"method": "r²SCAN+rVV10", "program": "dft", "energy_above_hull_meV_per_atom": 0, "magnetic_order": "none"}, "notes_on_the_results": {"notes": ["Every transition is moved up by 0.29 eV, which makes the least direct gap 1.74 eV, as in HSE06. The band gap in HSE06 is 1.56 eV, and without phonons nothing is absorbed between the two.", "The transition across r²SCAN+rVV10's least direct gap, at the zone-boundary point k = (0, 1, 0), is weak: its Kane energy 2|p|²/m is 0.17 eV, as a mean over polarisations (0.00 along a, 0.00 along b and 0.51 along c). The first transition at that point whose mean Kane energy is 1 eV or more lies 0.84 eV higher.", "Some polarisation reaches 1 per μm at 1.76 eV, and at 1.97 eV all of them do, a spread of 0.20 eV. By axis, it is first reached at 1.76 eV along a, 1.97 eV along b and 1.85 eV along c.", "Up to 9 eV, the mean ε₂, smoothed, has peaks of 9.5 at 3.2 eV and 11 at 4.9 eV.", "Light of 589 nm lies above the direct gap, so the index there is the real part of a complex one, which we haven't tested and which can change fast with the wavelength. The mean index rises by 0.4814 from 656 to 486 nm, for an Abbe number of 4.7, which doesn't count, since the crystal absorbs at or near those wavelengths.", "Sunlight (AM1.5G) offers 26.9 mA/cm² above the band gap of 1.56 eV, of which a film 500 nm thick on a mirror, with no reflection at its front, absorbs 18.8 by direct transitions. With only the radiative loss of a perfect absorber with that gap, a film's efficiency would be 21.7%.", "Spin–orbit coupling, which is left out, narrows the band gap by 0.05 eV, and may move the onsets by as much."]}, "run_times": {"this_property": ["HSE06 single point with band energies (10 atoms, 48 k-points, bands at 1 k-point): 34 s on 16 vCPUs (AMD EPYC).", "r²SCAN+rVV10 single point with independent-particle optics, 2 runs (10 atoms, 60 k-points): 33 s (1 k-point for the optics, 37 empty bands) and 5.3 min (72 empty bands) on 4 vCPUs (AMD EPYC).", "Together these used 32 vCPU-minutes."]}}